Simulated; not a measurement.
{"formula": "LaVO4", "space_group": "I4_1/amd", "property": "Seebeck coefficient against doping and temperature", "of": {"carriers": "holes"}, "method": {"name": "Boltzmann equation at a constant relaxation time, on r²SCAN's bands with spin–orbit coupling", "program": "The DFT code and BoltzTraP2 26.3.1", "known_error": "In our only tests with gaps over 1 eV in r²SCAN, on three oxides and TiCoSb, whose gaps reach 2.2 eV, it fell short of all 14 measured coefficients, typically by a third."}, "notes": ["BoltzTraP2 interpolated the bands from 111 k-points that symmetry leaves distinct, and misses further points near the edges by about 2 meV.", "Each mass is that of one parabolic band with as many holes and the same conductivity or Seebeck coefficient.", "The values without an axis are for grains of all orientations side by side.", "While one sign of carrier conducts, the coefficient depends on how the relaxation time changes with energy, and not on its length. The second set of values has scattering in proportion to the density of states, which in doped crystals missed measurements by more, nearly always falling short, and sometimes had the wrong sign.", "Doping only moves the Fermi level in the static crystal's bands, which is crude at 10²¹ per cm³. Phonon drag and polarons are left out, and whether the crystal can be so doped or so heated isn't calculated.", "The remaining notes are on the crystal's structure and ground state.", "In our tests on thirteen oxides of pentavalent V, the gap in r²SCAN was from 13% narrower than the measured one to 30% wider, and more often wider."], "caution": "Some of these results are doubtful; see the notes after them.", "values": {"net_doping_per_cm3": [1e+18, 1e+19, 1e+20, 1e+21], "seebeck_coefficient_microvolt_per_K": {"300 K": [754, 556, 359, 168], "600 K": [830, 632, 434, 238], "900 K": [867, 669, 470, 273]}, "seebeck_coefficient_with_scattering_by_density_of_states_microvolt_per_K": {"300 K": [719, 520, 325, 143], "600 K": [800, 602, 404, 211], "900 K": [844, 646, 447, 251]}, "seebeck_coefficient_by_axis_microvolt_per_K": {"a": {"300 K": [753, 554, 357, 165], "600 K": [823, 625, 427, 231], "900 K": [860, 662, 464, 266]}, "c": {"300 K": [760, 562, 365, 178], "600 K": [848, 649, 451, 257], "900 K": [883, 684, 486, 288]}}, "conductivity_over_relaxation_time_1e18_per_ohm_m_s": {"300 K": [0.011, 0.11, 1.1, 10], "600 K": [0.0095, 0.095, 0.95, 9.2], "900 K": [0.0084, 0.084, 0.84, 8.2]}, "conductivity_over_relaxation_time_by_axis_1e18_per_ohm_m_s": {"a": {"300 K": [0.013, 0.13, 1.3, 12], "600 K": [0.01, 0.1, 1.0, 10], "900 K": [0.0089, 0.089, 0.89, 8.6]}, "c": {"300 K": [0.0083, 0.083, 0.82, 7.8], "600 K": [0.0077, 0.077, 0.77, 7.7], "900 K": [0.0074, 0.074, 0.74, 7.4]}}, "fermi_level_below_the_valence_band_top_eV": {"300 K": [-0.17, -0.11, -0.05, 0.02], "600 K": [-0.39, -0.27, -0.15, -0.02], "900 K": [-0.63, -0.45, -0.27, -0.08]}, "conductivity_mass_in_electron_masses": {"300 K": [2.5, 2.5, 2.5, 2.7], "600 K": [3.0, 3.0, 3.0, 3.1], "900 K": [3.3, 3.3, 3.4, 3.4]}, "seebeck_mass_in_electron_masses": {"300 K": [7.5, 7.6, 7.5, 7.2], "600 K": [6.8, 6.8, 6.8, 6.6], "900 K": [6.0, 6.0, 6.0, 5.9]}, "highest_power_factor_over_relaxation_time_1e10_W_per_m_K2_s": {"300 K": 30, "600 K": 52, "900 K": 61}, "doping_at_that_power_factor_per_cm3": {"300 K": 1e+21, "600 K": 1e+21, "900 K": 1e+21}, "seebeck_coefficient_at_that_power_factor_microvolt_per_K": {"300 K": 168, "600 K": 238, "900 K": 273}, "gap_of_these_bands_eV": 3.45}, "structure": {"origin_choice": 2, "cell": {"a": 7.468, "c": 6.542}, "sites": [["La", "4a", 0, 0.75, 0.125], ["V", "4b", 0, 0.25, 0.375], ["O", "16h", 0, 0.0731, 0.2087]], "relaxed_in": "r²SCAN", "starting_structure": "a calculated one from the Materials Project"}, "ground_state": {"method": "r²SCAN", "program": "dft", "energy_above_hull_meV_per_atom": 0, "magnetic_order": "none"}, "notes_on_the_results": {"notes": ["The bands have a gap of 3.45 eV, against a gap of 3.45 eV without spin–orbit coupling. r²SCAN puts empty f bands too low and filled ones too high, so these results would be unreliable if the narrow f bands of La lay near a band edge, which this calculation doesn't tell.", "Within 0.3 eV of their top, the valence bands have maxima at the zone-boundary point k = (0.5, 0, 0.5) (4 valleys) and at a point near k = (0, 0, 0.39) (2 valleys, 0.07 eV lower). Here k is in the reciprocal axes of the conventional cell. Valleys with a barrier of under 15 meV between them count as one.", "The highest power factor is sought among the dopings of 10¹⁷ to 10²¹ per cm³ that give the coefficient the carriers' own sign, and leave the Fermi level within 0.5 eV of the gap. At 300, 600 and 900 K it is still rising at one of those limits."]}, "run_times": {"this_property": ["r²SCAN+SOC single point with band energies, 3 runs (12 atoms, 45 k-points): from 18 s (bands at 16 k-points) to 34 s (bands at 101 k-points) on 16 vCPUs, summing to 76 s.", "BoltzTraP2, band interpolation and Boltzmann transport (12 atoms, 13 bands, 111 irreducible k-points): 6 s on 4 vCPUs (Intel Xeon).", "BoltzTraP2, band interpolation and search for valleys (12 atoms, 13 bands, 111 irreducible k-points): 2 s on 4 vCPUs (Intel Xeon).", "Together these used 21 vCPU-minutes."]}}